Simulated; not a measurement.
{"formula": "Mg2ZrO4", "space_group": "C2/m", "property": "dielectric response", "method": {"name": "r²SCAN perturbation theory, at 0 K", "program": "dft", "known_error": "In our tests against measurements, in r²SCAN, electronic permittivities under 5, in transition metals' compounds, were typically 10% off (4 crystals), and static ones under 20 were 4% off (85, mostly measured at room temperature)."}, "notes": ["The indices and the reflectance, at normal incidence, hold well below the gap and above the vibrations, and the polarisability is by Clausius and Mossotti's relation. A single permittivity is a mean over directions, and the single index and the reflectance follow from the mean electronic permittivity. The principal indices are listed lowest first, and the birefringence is their spread.", "Tensors have x along a and y in the plane of a and b, and a Born tensor is that of the atom at its site's listed position, with a row for each direction of the field. An element's sites are numbered in the structure's order.", "The listed frequencies are harmonic, at Γ and transverse, with each degenerate set given once. Stability away from Γ wasn't calculated.", "The remaining notes are on the crystal's structure and ground state.", "The gap in r²SCAN is typically 20 to 30% too narrow, by our tests."], "structure": {"cell": {"a": 10.951, "b": 3.334, "c": 5.15, "beta": 106.15}, "sites": [["Mg", "4i", 0.3546, 0, 0.4812], ["Zr", "2a", 0, 0, 0], ["O", "4i", 0.1634, 0, 0.3231], ["O", "4i", 0.4485, 0, 0.2081]], "relaxed_in": "r²SCAN", "starting_structure": "a calculated one from the Alexandria database"}, "values": {"static_permittivity": 14.4, "electronic_permittivity": 3.29, "ionic_permittivity": 11.1, "refractive_index": 1.81, "principal_refractive_indices": [1.693, 1.847, 1.896], "birefringence": 0.203, "reflectance_below_the_gap": 0.084, "electronic_polarisability_Å3_per_formula_unit": 9.33, "static_permittivity_tensor": [[8.0, 0, 4.05], [0, 22.2, 0], [4.05, 0, 13.1]], "electronic_permittivity_tensor": [[2.94, 0, 0.19], [0, 3.59, 0], [0.19, 0, 3.33]], "born_charges_e": [{"site": "Mg", "mean": 1.99, "tensor": [[2.08, 0, 0.09], [0, 1.75, 0], [0.12, 0, 2.13]]}, {"site": "Zr", "mean": 4.88, "tensor": [[3.46, 0, 0.83], [0, 6.29, 0], [0.77, 0, 4.89]]}, {"site": "O1", "mean": -2.14, "tensor": [[-2.16, 0, -0.97], [0, -1.76, 0], [-0.96, 0, -2.48]]}, {"site": "O2", "mean": -2.29, "tensor": [[-1.65, 0, 0.47], [0, -3.14, 0], [0.45, 0, -2.09]]}], "infrared_active_frequencies_cm-1": [155, 214, 280, 332, 366, 463, 495, 519, 546], "permittivity_that_each_adds": [3.64, 2.07, 0.31, 2.28, 0.97, 0.15, 0.83, 0.29, 0.61], "other_optical_frequencies_cm-1": [163, 280, 331, 385, 407, 472, 548, 631, 722], "highest_polar_longitudinal_frequency_cm-1": 750}, "ground_state": {"method": "r²SCAN", "program": "dft", "energy_above_hull_meV_per_atom": 97, "magnetic_order": "none"}, "notes_on_the_results": {"notes": ["Of the 11.1 that the ions add to the mean permittivity, 3.64 comes from the vibration at 155 cm⁻¹ (kinetic energy 53% Zr, 26% Mg and 21% O), 2.28 from that at 332 cm⁻¹ (82% O and 16% Mg) and 2.07 from that at 214 cm⁻¹ (48% Mg, 40% O and 13% Zr). The polar vibrations' mean frequency, weighted by what each adds and taken over inverse squares, is 218 cm⁻¹.", "The lowest optical vibration's kinetic energy is 53% Zr, 26% Mg and 21% O, and the highest one's 98% O.", "The structure's symmetry forbids piezoelectricity."]}, "run_times": {"this_property": ["r²SCAN DFPT Γ-point phonons, permittivity and Born charges with their ground state (7 atoms, 120 k-points, further k-points of its own for the field's response): 23 s on 16 vCPUs (AMD EPYC)."]}}